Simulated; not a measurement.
{"formula": "K2Ac2Ti3O10", "space_group": "I4/mmm", "property": "band gap under pressure", "method": {"name": "r²SCAN, from cells of slightly less and more volume with the shape and atoms relaxed, at 0 K", "program": "dft", "known_error": "In our tests of r²SCAN on nine mostly stiff crystals without moments, the gap's dE/d ln V was on average 1.0 eV from the measured one and its dE/dP 7 meV per GPa, though a soft crystal's error per GPa can be many times that."}, "notes": ["The slopes leave out spin–orbit coupling, which can change them.", "The remaining notes are on the crystal's structure and ground state.", "The gap in r²SCAN is typically 20 to 30% too narrow, by our tests."], "caution": "Some of these results are doubtful; see the notes after them.", "values": {"gap_slope_with_pressure_meV_per_GPa": -5.9, "gap_slope_with_log_volume_eV": 0.65, "least_direct_gap_slope_with_log_volume_eV": 0.58, "hydrostatic_bulk_modulus_GPa": 111}, "structure": {"cell": {"a": 3.917, "c": 30.072}, "sites": [["K", "4e", 0, 0, 0.2922], ["Ac", "4e", 0, 0, 0.4279], ["Ti", "2a", 0, 0, 0], ["Ti", "4e", 0, 0, 0.1432], ["O", "4c", 0, 0.5, 0], ["O", "4e", 0, 0, 0.0642], ["O", "4e", 0, 0, 0.2008], ["O", "8g", 0, 0.5, 0.1302]], "relaxed_in": "r²SCAN", "starting_structure": "a guess, made by putting other elements into another crystal's structure, and relaxing or resizing it with learned potentials"}, "ground_state": {"method": "r²SCAN", "program": "dft", "energy_above_hull_meV_per_atom": 0, "band_gap_eV": 2.46, "band_gap_with_spin_orbit_eV": 2.41, "magnetic_order": "none"}, "notes_on_the_results": {"notes": ["With 2% less and more volume (steps of 0.02 in ln V), and the shape and atoms relaxed, the pressure changes by +2.42 and −2.01 GPa, which is a bulk modulus of 111 GPa. Each 1% of volume changes a by 0.22% and c by 0.55%.", "The r²SCAN gap changes by −14 meV when squeezed and by +12 meV when stretched, so dE/d ln V is 0.65 eV and dE/dP is −5.9 meV per GPa.", "The least direct gap changes by −15 meV when squeezed and by +8 meV when stretched, so its dE/d ln V is 0.58 eV and its dE/dP is −5.3 meV per GPa. The two sides differ, so that slope is rough.", "A slope of under 1 eV in the volume is within the method's error, so even its sign is unsure."]}, "run_times": {"this_property": ["r²SCAN relaxation in a fixed cell, 7 runs (17 atoms, 200 k-points): from 22 s (6 steps) to 53 s (7 steps) on 16 vCPUs, summing to 3.8 min.", "r²SCAN single point with band energies, 3 runs (17 atoms, 49 k-points, bands at 34 k-points): 11 s each on 4 vCPUs (AMD EPYC), summing to 33 s.", "Together these used 63 vCPU-minutes."]}}